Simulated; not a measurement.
{"formula": "NiSb2F12", "space_group": "P-1", "property": "phonon spectrum", "method": {"name": "harmonic phonons by finite displacements in r²SCAN+U+rVV10", "program": "The DFT code for the forces and phonopy 4.13 for the interpolation, with our own scripts for the force constants and sums", "known_error": "In our tests of r²SCAN on magnetic insulators, mostly with a U, the highest optical frequency at Γ, without any longitudinal shift, was typically 1% from the measured one and at worst 35% (17 crystals), and the entropy, which lacks the spins' part, up to 22% too low (4)."}, "notes": ["The force constants are from frozen waves at 8 distinct wavevectors, on a superlattice that is at least 9 Å across.", "The LO–TO splitting is from Born charges and ε∞ found by perturbation theory with PBEsol+U, on the crystal as relaxed in PBEsol+U, with a U of 6.2 eV on Ni, so the longitudinal modes and the highest frequency are less sure than the rest.", "The optical frequencies at Γ are without the shift of the longitudinal modes.", "The sums over the modes are given whether or not the crystal survives to each temperature, and leave out anharmonicity, thermal expansion and the spins' part.", "An instability between the calculated wavevectors could be missed, as could a weak one to a uniform strain.", "The Debye temperature is that of a Debye spectrum with the same mean frequency, and can lie far from the usual one, which rests on the sound waves.", "The dispersion's lines are in the reciprocal axes of the conventional cell, and run from Γ up to the wave that doubles the primitive cell. A point with * is interpolated, which is least sure for the lowest branches, and can make a real mode imaginary. At ζ = 0 the longitudinal modes have their shift for that direction. On a superlattice under 10 Å across, a low mode with * can be off by half or more, as one was in our test of HfVGe.", "Wavevectors q are in the reciprocal axes of the conventional cell.", "The values leave out spin–orbit coupling.", "The remaining notes are on the crystal's structure and ground state.", "In our tests on five chlorides and bromides, the gap in r²SCAN with a U was up to 1.5 eV too narrow. We have tested no fluoride, whose gap may be several eV too narrow.", "r²SCAN+U+rVV10 can choose the wrong magnetic order, or give one to a crystal that really has none."], "caution": "Some of these results are doubtful; see the notes after them.", "values": {"has_imaginary_modes": false, "highest_frequency_cm-1": 725, "optical_frequencies_at_gamma_cm-1": [82, 87, 100, 102, 110, 120, 131, 138, 170, 171, 182, 193, 198, 207, 210, 218, 222, 233, 252, 261, 261, 279, 283, 289, 304, 326, 327, 345, 346, 360, 499, 508, 516, 526, 589, 629, 678, 680, 681, 683, 693, 708], "highest_longitudinal_frequency_at_gamma_cm-1": 725, "frequencies_at_zone_boundary_cm-1": {"q = (0, 0, 1/2)": [34, 35, 48, 66, 72, 82, 110, 118, 128, 129, 138, 158, 183, 189, 194, 194, 196, 218, 224, 228, 249, 254, 258, 273, 278, 288, 292, 300, 326, 332, 345, 347, 373, 499, 508, 516, 526, 625, 629, 678, 680, 683, 684, 709, 714], "q = (0, 1/2, 1/2)": [58, 69, 81, 82, 85, 103, 111, 116, 129, 132, 137, 154, 171, 178, 192, 197, 205, 218, 226, 226, 242, 247, 255, 272, 278, 292, 293, 298, 314, 333, 337, 358, 378, 504, 514, 520, 573, 588, 604, 680, 681, 692, 695, 701, 711], "q = (1/2, 1/2, 0)": [62, 66, 81, 89, 91, 103, 104, 118, 119, 123, 135, 147, 164, 181, 193, 194, 204, 214, 215, 232, 243, 259, 264, 269, 273, 282, 284, 302, 324, 331, 344, 354, 384, 501, 513, 522, 587, 592, 592, 682, 684, 688, 689, 700, 708], "q = (0, 1/2, 0)": [64, 70, 72, 74, 95, 101, 111, 121, 123, 135, 144, 144, 164, 185, 198, 201, 202, 219, 222, 230, 238, 242, 257, 274, 281, 290, 291, 295, 314, 335, 337, 359, 378, 503, 514, 520, 569, 596, 602, 679, 682, 687, 691, 699, 722], "q = (1/2, 0, 0)": [64, 74, 76, 85, 88, 96, 108, 117, 127, 130, 134, 139, 166, 177, 194, 202, 208, 218, 221, 224, 241, 246, 257, 267, 273, 278, 298, 314, 315, 342, 342, 355, 375, 508, 512, 524, 556, 593, 608, 679, 682, 687, 688, 707, 711], "q = (1/2, 1/2, 1/2)": [65, 73, 74, 83, 99, 104, 107, 114, 122, 124, 128, 148, 167, 184, 186, 200, 207, 215, 221, 222, 244, 250, 265, 267, 271, 281, 290, 310, 322, 333, 341, 353, 384, 501, 513, 522, 578, 593, 599, 681, 685, 685, 691, 696, 715], "q = (1/2, 0, 1/2)": [67, 72, 73, 88, 89, 100, 107, 114, 120, 126, 138, 150, 170, 182, 187, 194, 208, 209, 218, 236, 243, 252, 259, 261, 275, 279, 297, 307, 315, 344, 347, 353, 375, 508, 512, 525, 559, 593, 607, 679, 682, 685, 688, 708, 710]}, "dispersion_cm-1": {"(ζ, 0, 0)": {"ζ = 0": [0, 0, 0, 82, 87, 100, 104, 110, 121, 131, 138, 170, 171, 185, 193, 198, 210, 211, 222, 222, 245, 252, 261, 269, 281, 283, 289, 304, 325, 334, 345, 357, 368, 499, 508, 524, 549, 589, 629, 678, 680, 683, 685, 708, 723], "ζ = 1/4*": [41, 46, 65, 81, 89, 94, 109, 111, 121, 133, 140, 155, 173, 180, 188, 197, 208, 213, 219, 230, 245, 249, 262, 268, 272, 282, 297, 307, 324, 329, 344, 357, 375, 506, 508, 524, 554, 588, 621, 678, 681, 685, 690, 701, 719], "ζ = 1/2": [64, 74, 76, 85, 88, 96, 108, 117, 127, 130, 134, 139, 166, 177, 194, 202, 208, 218, 221, 224, 241, 246, 257, 267, 273, 278, 298, 314, 315, 342, 342, 355, 375, 508, 512, 524, 556, 593, 608, 679, 682, 687, 688, 707, 711]}, "(0, ζ, 0)": {"ζ = 0": [0, 0, 0, 82, 87, 100, 103, 110, 121, 131, 138, 170, 171, 182, 193, 204, 208, 210, 218, 222, 243, 258, 261, 277, 283, 289, 290, 304, 325, 330, 345, 349, 361, 499, 508, 522, 548, 596, 629, 678, 680, 683, 689, 708, 721], "ζ = 1/4*": [40, 41, 67, 81, 89, 91, 107, 116, 124, 128, 140, 162, 172, 185, 190, 200, 202, 214, 221, 236, 238, 248, 260, 275, 282, 289, 292, 298, 319, 333, 339, 355, 371, 502, 512, 519, 558, 592, 620, 679, 682, 686, 689, 702, 721], "ζ = 1/2": [64, 70, 72, 74, 95, 101, 111, 121, 123, 135, 144, 144, 164, 185, 198, 201, 202, 219, 222, 230, 238, 242, 257, 274, 281, 290, 291, 295, 314, 335, 337, 359, 378, 503, 514, 520, 569, 596, 602, 679, 682, 687, 691, 699, 722]}, "(0, 0, ζ)": {"ζ = 0": [0, 0, 0, 82, 87, 100, 103, 110, 120, 131, 138, 170, 174, 182, 193, 200, 207, 210, 222, 223, 243, 259, 261, 273, 280, 283, 289, 304, 325, 330, 345, 347, 370, 499, 508, 516, 526, 626, 629, 678, 680, 683, 684, 708, 712], "ζ = 1/4*": [22, 22, 31, 75, 80, 89, 110, 115, 122, 129, 138, 164, 179, 185, 193, 197, 201, 215, 222, 227, 244, 258, 259, 273, 278, 288, 289, 302, 326, 331, 345, 347, 372, 499, 508, 516, 526, 626, 629, 678, 680, 683, 684, 709, 713], "ζ = 1/2": [34, 35, 48, 66, 72, 82, 110, 118, 128, 129, 138, 158, 183, 189, 194, 194, 196, 218, 224, 228, 249, 254, 258, 273, 278, 288, 292, 300, 326, 332, 345, 347, 373, 499, 508, 516, 526, 625, 629, 678, 680, 683, 684, 709, 714]}}, "density_of_states": {"bin_width_cm-1": 40, "percent_of_modes": [1, 6, 11, 8, 9, 10, 10, 8, 7, 3, 0, 0, 6, 2, 4, 2, 1, 12, 0]}, "mean_frequency_cm-1": 315, "mean_frequency_by_element_cm-1": {"Ni": 227, "Sb": 246, "F": 334}, "debye_temperature_of_the_mean_frequency_K": 605, "widest_gap_cm-1": 115, "branch_groups": [{"branches": 33, "range_cm-1": [0, 384], "kinetic_energy_percent": {"F": 76, "Sb": 15}}, {"branches": 6, "range_cm-1": [499, 629], "kinetic_energy_percent": {"F": 95}}, {"branches": 6, "range_cm-1": [678, 725], "kinetic_energy_percent": {"F": 85, "Sb": 15}}], "zero_point_energy_meV_per_atom": 58.6, "vibrational_free_energy_meV_per_atom": {"50 K": 58, "100 K": 56, "200 K": 44, "298 K": 24, "600 K": -75, "1000 K": -263}, "vibrational_entropy_J_per_K_mol_atoms": {"50 K": 2.1, "100 K": 6.8, "200 K": 16.0, "298 K": 23.3, "600 K": 38.7, "1000 K": 50.9}, "isochoric_heat_capacity_J_per_K_mol_atoms": {"50 K": 4.1, "100 K": 9.8, "200 K": 16.6, "298 K": 20.0, "600 K": 23.4, "1000 K": 24.4}, "isochoric_specific_heat_at_298_K_J_per_g_K": 0.565, "mean_on_site_force_constant_N_per_m": {"Ni": 217, "Sb": 795, "F": 171}, "rms_displacement_along_one_axis_at_298_K_Å": {"Ni": 0.095, "Sb": 0.093, "F": 0.126}, "rms_displacement_along_one_axis_at_0_K_Å": {"Ni": 0.042, "Sb": 0.035, "F": 0.065}, "rms_displacement_by_axis_at_298_K_Å": {"Ni": {"a": 0.096, "b": 0.089, "c": 0.1}, "Sb": {"a": 0.095, "b": 0.088, "c": 0.097}, "F": {"a": 0.126, "b": 0.122, "c": 0.128}}}, "structure": {"cell": {"a": 4.903, "b": 5.337, "c": 8.485, "alpha": 74.49, "beta": 89.78, "gamma": 62.97}, "sites": [["Ni", "1a", 0, 0, 0], ["Sb", "2i", 0.2624, 0.511, 0.7343], ["F", "2i", -0.0019, 0.7331, 0.8727], ["F", "2i", 0.0371, 0.2588, 0.4479], ["F", "2i", 0.0665, 0.2615, 0.8018], ["F", "2i", 0.4585, 0.7454, 0.0594], ["F", "2i", 0.4545, 0.7465, 0.7143], ["F", "2i", 0.4595, 0.7462, 0.3692]], "relaxed_in": "r²SCAN+U+rVV10 (U = 2.4 eV on Ni)", "starting_structure": "a guess, made by putting other elements into another crystal's structure, and relaxing or resizing it with learned potentials"}, "ground_state": {"method": "r²SCAN+U+rVV10", "program": "dft", "energy_above_hull_meV_per_atom": 0, "magnetic_order": "antiferromagnetic"}, "notes_on_the_results": {"notes": ["The zone's boundary is listed only where a wave doubles the cell. The softest mode there has 45% of its kinetic energy on Sb, 42% on F and 13% on Ni. F moves furthest.", "The displacements are rough, since they rest on long waves that slide layers, chains or molecules past one another.", "The forces are those of its calculated antiferromagnetic order at 0 K."]}, "run_times": {"this_property": ["r²SCAN+U+rVV10 single point, 217 runs (spin-polarised): from 15 s (30 atoms, 48 k-points) to 57 s (60 atoms, 24 k-points) on 16 vCPUs (AMD EPYC), summing to 2.3 h.", "PBEsol+U single point (30 atoms, 30 k-points, spin-polarised): 10 s on 16 vCPUs (AMD EPYC).", "PBEsol+U relaxation, 3 runs (30 atoms, spin-polarised): from 13 s (30 k-points, 2 steps) to 38 s (30 k-points, 11 steps) on 16 vCPUs (AMD EPYC), summing to 81 s.", "PBEsol+U single point with band energies, 2 runs (30 atoms, 96 k-points, spin-polarised): 32 s (bands at 22 k-points) and 43 s (bands at 69 k-points) on 16 vCPUs (AMD EPYC).", "PBEsol+U DFPT permittivity and Born charges with their ground state (30 atoms, 30 k-points, further k-points of its own for the field's response, spin-polarised): 54 s on 16 vCPUs (AMD EPYC).", "phonopy, phonon spectrum and thermal properties from given force constants (15 atoms): 7 s on 4 vCPUs (AMD EPYC).", "phonopy, phonon density of states from given force constants (15 atoms): 4 s on 4 vCPUs (AMD EPYC).", "phonopy, phonon dispersion from given force constants (15 atoms): 2 s on 4 vCPUs (AMD EPYC).", "Together these used 38 vCPU-hours."]}}